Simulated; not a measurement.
{"series": "Al0.75Sc0.25N with n Be on cation sites and n O on anion sites, in a cell of 48 formula units, stress-free", "what_changes": "the number n", "about": "These values are gathered from the members' own records, and the series may have further members that aren't given here. A pair of members is compared in the methods that have both. The methods disagree on it if two put it in opposite orders, each by more than any stated margin, and it's otherwise too close to tell if one is within that margin. Signs are counted likewise. A percentage is null where the mean size is within the margin. Agreement between methods doesn't show that they're right.", "quantities": [{"quantity": "the rock salt phase's energy over the wurtzite phase's, in meV per formula unit", "methods_and_checks": ["DFT, from structures that the learned potential PET-MAD proposed. Each semilocal functional has its own relaxations, and any other method is a single point on those of r²SCAN+rVV10. Rock salt's cations are always quasi-random. The nearest checks against measurements follow, for r²SCAN+rVV10. The dopant's share past which rock salt is lower than wurtzite, against where it first appears in films: 33% off on 4 values (mark 25%). This missed our marks. It's 49% against 35 to 40% in AlScN, 37% against 58% in ZnMgO, and 19% against 30% in AlCrN."], "members": [{"member": "n = 0 (Al36Sc12N48)", "r²SCAN+rVV10": 157.7, "r²SCAN": 202.4, "PBEsol": 74.5, "LDA": 53.4, "HSE06": 160.3}, {"member": "n = 1 (Al35Sc12BeN47O)", "r²SCAN+rVV10": 165.2, "r²SCAN": 209.2, "PBEsol": 83.4, "LDA": 62.1, "HSE06": 169.2}, {"member": "n = 2 (Al34Sc12Be2N46O2)", "r²SCAN+rVV10": 172.6, "r²SCAN": 216.0, "PBEsol": 91.5, "LDA": 70.4, "HSE06": 177.6}, {"member": "n = 4 (Al32Sc12Be4N44O4)", "r²SCAN+rVV10": 162.1, "r²SCAN": 204.3, "PBEsol": 86.2, "LDA": 64.1, "HSE06": 169.6}], "agreement": {"margin": 2.0, "all methods": {"on_each_member's_sign": {"agree": 4, "disagree": 0}, "on_each_pair's_order": {"agree": 4, "disagree": 1, "too_close_to_tell": 1}}, "r²SCAN against r²SCAN+rVV10": {"on_each_member's_sign": {"agree": 4, "disagree": 0}, "on_each_pair's_order": {"agree": 5, "disagree": 0, "too_close_to_tell": 1}, "mean_difference": 43.6, "mean_absolute_difference_as_percent_of_the_mean_size": 26.5, "mean_absolute_difference_in_changes_between_members_as_percent_of_their_mean_size": 16.9}, "PBEsol against r²SCAN+rVV10": {"on_each_member's_sign": {"agree": 4, "disagree": 0}, "on_each_pair's_order": {"agree": 5, "disagree": 1}, "mean_difference": -80.5, "mean_absolute_difference_as_percent_of_the_mean_size": 49.0, "mean_absolute_difference_in_changes_between_members_as_percent_of_their_mean_size": 47.3}, "LDA against r²SCAN+rVV10": {"on_each_member's_sign": {"agree": 4, "disagree": 0}, "on_each_pair's_order": {"agree": 5, "disagree": 0, "too_close_to_tell": 1}, "mean_difference": -102.0, "mean_absolute_difference_as_percent_of_the_mean_size": 62.0, "mean_absolute_difference_in_changes_between_members_as_percent_of_their_mean_size": 41.4}, "HSE06 against r²SCAN+rVV10": {"on_each_member's_sign": {"agree": 4, "disagree": 0}, "on_each_pair's_order": {"agree": 5, "disagree": 0, "too_close_to_tell": 1}, "mean_difference": 4.78, "mean_absolute_difference_as_percent_of_the_mean_size": 2.9, "mean_absolute_difference_in_changes_between_members_as_percent_of_their_mean_size": 32.8}}}, {"quantity": "the wurtzite phase's gap, in eV", "methods_and_checks": ["DFT, from structures that the learned potential PET-MAD proposed. Each semilocal functional has its own relaxations, and any other method is a single point on those of r²SCAN+rVV10. The gap counts a defect's level. The nearest checks against measurements follow. The HSE06 gap, against AlScN, AlBN, AlYN and ZnMgO films: 12% off on 13 values (mark 10%); the changes are 39% off; 7 of 8 go the right way. This missed our marks."], "members": [{"member": "n = 0 (Al36Sc12N48)", "r²SCAN+rVV10": 3.93, "r²SCAN": 3.97, "PBEsol": 3.43, "LDA": 3.4, "HSE06": 4.81}, {"member": "n = 1 (Al35Sc12BeN47O)", "r²SCAN+rVV10": 3.92, "r²SCAN": 3.95, "PBEsol": 3.41, "LDA": 3.38, "HSE06": 4.8}, {"member": "n = 2 (Al34Sc12Be2N46O2)", "r²SCAN+rVV10": 3.88, "r²SCAN": 3.91, "PBEsol": 3.38, "LDA": 3.35, "HSE06": 4.77}, {"member": "n = 4 (Al32Sc12Be4N44O4)", "r²SCAN+rVV10": 3.87, "r²SCAN": 3.9, "PBEsol": 3.37, "LDA": 3.33, "HSE06": 4.77}], "agreement": {"margin": 0.03, "all methods": {"on_each_member's_sign": {"agree": 4, "disagree": 0}, "on_each_pair's_order": {"agree": 2, "disagree": 0, "too_close_to_tell": 4}}, "r²SCAN against r²SCAN+rVV10": {"on_each_member's_sign": {"agree": 4, "disagree": 0}, "on_each_pair's_order": {"agree": 4, "disagree": 0, "too_close_to_tell": 2}, "mean_difference": 0.0325, "mean_absolute_difference_as_percent_of_the_mean_size": 0.8, "mean_absolute_difference_in_changes_between_members_as_percent_of_their_mean_size": 13.6}, "PBEsol against r²SCAN+rVV10": {"on_each_member's_sign": {"agree": 4, "disagree": 0}, "on_each_pair's_order": {"agree": 3, "disagree": 0, "too_close_to_tell": 3}, "mean_difference": -0.502, "mean_absolute_difference_as_percent_of_the_mean_size": 12.9, "mean_absolute_difference_in_changes_between_members_as_percent_of_their_mean_size": 13.6}, "LDA against r²SCAN+rVV10": {"on_each_member's_sign": {"agree": 4, "disagree": 0}, "on_each_pair's_order": {"agree": 3, "disagree": 0, "too_close_to_tell": 3}, "mean_difference": -0.535, "mean_absolute_difference_as_percent_of_the_mean_size": 13.7, "mean_absolute_difference_in_changes_between_members_as_percent_of_their_mean_size": 18.2}, "HSE06 against r²SCAN+rVV10": {"on_each_member's_sign": {"agree": 4, "disagree": 0}, "on_each_pair's_order": {"agree": 2, "disagree": 0, "too_close_to_tell": 4}, "mean_difference": 0.887, "mean_absolute_difference_as_percent_of_the_mean_size": 22.8, "mean_absolute_difference_in_changes_between_members_as_percent_of_their_mean_size": 31.8}}}, {"quantity": "the barrier to uniform reversal by the layered hexagonal structure, in meV per formula unit", "methods_and_checks": ["DFT, from structures that the learned potential PET-MAD proposed. Each semilocal functional has its own relaxations, and any other method is a single point on those of r²SCAN+rVV10. A barrier is its top over the starting state, so it leaves out the larger climb from any lower structure on the way. Barriers have no measured values. The nearest checks against measurements follow, for r²SCAN+rVV10. The steepest slope of a uniform reversal's energy against its polarisation, in stress-free cells, against alloy films' coercive fields: 4.0 times as large on 9 values (mark 50%). This missed our marks. In clamped AlScN it's 6 times. Films switch by nuclei and moving walls. That slope's relative changes, against those of coercive fields: the changes are 39% off; 12 of 14 go the right way. This met our marks."], "members": [{"member": "n = 0 (Al36Sc12N48)", "r²SCAN+rVV10": 117.4, "r²SCAN": 126.8, "PBEsol": 85.4, "LDA": 79.8, "HSE06": 115.3}, {"member": "n = 1 (Al35Sc12BeN47O)", "r²SCAN+rVV10": 120.1, "r²SCAN": 130.2, "PBEsol": 87.0, "LDA": 80.7, "HSE06": 119.3}, {"member": "n = 2 (Al34Sc12Be2N46O2)", "r²SCAN+rVV10": 123.4, "r²SCAN": 133.9, "PBEsol": 88.5, "LDA": 81.6, "HSE06": 122.9}, {"member": "n = 4 (Al32Sc12Be4N44O4)", "r²SCAN+rVV10": 117.5, "r²SCAN": 128.7, "PBEsol": 83.5, "LDA": 75.3, "HSE06": 119.6}], "agreement": {"margin": 2.0, "all methods": {"on_each_member's_sign": {"agree": 4, "disagree": 0}, "on_each_pair's_order": {"agree": 1, "disagree": 1, "too_close_to_tell": 4}}, "r²SCAN against r²SCAN+rVV10": {"on_each_member's_sign": {"agree": 4, "disagree": 0}, "on_each_pair's_order": {"agree": 4, "disagree": 0, "too_close_to_tell": 2}, "mean_difference": 10.3, "mean_absolute_difference_as_percent_of_the_mean_size": 8.6, "mean_absolute_difference_in_changes_between_members_as_percent_of_their_mean_size": 28.2}, "PBEsol against r²SCAN+rVV10": {"on_each_member's_sign": {"agree": 4, "disagree": 0}, "on_each_pair's_order": {"agree": 3, "disagree": 0, "too_close_to_tell": 3}, "mean_difference": -33.5, "mean_absolute_difference_as_percent_of_the_mean_size": 28.0, "mean_absolute_difference_in_changes_between_members_as_percent_of_their_mean_size": 46.6}, "LDA against r²SCAN+rVV10": {"on_each_member's_sign": {"agree": 4, "disagree": 0}, "on_each_pair's_order": {"agree": 2, "disagree": 0, "too_close_to_tell": 4}, "mean_difference": -40.2, "mean_absolute_difference_as_percent_of_the_mean_size": 33.7, "mean_absolute_difference_in_changes_between_members_as_percent_of_their_mean_size": 78.6}, "HSE06 against r²SCAN+rVV10": {"on_each_member's_sign": {"agree": 4, "disagree": 0}, "on_each_pair's_order": {"agree": 4, "disagree": 0, "too_close_to_tell": 2}, "mean_difference": -0.325, "mean_absolute_difference_as_percent_of_the_mean_size": 1.1, "mean_absolute_difference_in_changes_between_members_as_percent_of_their_mean_size": 62.6}}}, {"quantity": "the barrier on the lowest free path found, in meV per formula unit", "methods_and_checks": ["DFT, from structures that the learned potential PET-MAD proposed. Each semilocal functional has its own relaxations, and any other method is a single point on those of r²SCAN+rVV10. A barrier is its top over the starting state, so it leaves out the larger climb from any lower structure on the way. On a free path the rows of atoms needn't reverse in step, so its barrier depends on the cell's size. The main method is r²SCAN+rVV10. The other methods have only the saddle that is highest in the main one. Barriers have no measured values. The nearest checks against measurements follow, for r²SCAN+rVV10. The steepest slope of a uniform reversal's energy against its polarisation, in stress-free cells, against alloy films' coercive fields: 4.0 times as large on 9 values (mark 50%). This missed our marks. In clamped AlScN it's 6 times. Films switch by nuclei and moving walls. That slope's relative changes, against those of coercive fields: the changes are 39% off; 12 of 14 go the right way. This met our marks."], "members": [{"member": "n = 0 (Al36Sc12N48)", "r²SCAN+rVV10": 75.2, "r²SCAN": 73.2, "PBEsol": 71.4, "LDA": 73.4, "HSE06": 72.3}, {"member": "n = 1 (Al35Sc12BeN47O)", "r²SCAN+rVV10": 66.9, "r²SCAN": 64.6, "PBEsol": 63.5, "LDA": 65.2, "HSE06": 63.5}, {"member": "n = 2 (Al34Sc12Be2N46O2)", "r²SCAN+rVV10": 65.4, "r²SCAN": 63.8, "PBEsol": 61.9, "LDA": 62.8, "HSE06": 63.0}, {"member": "n = 4 (Al32Sc12Be4N44O4)", "r²SCAN+rVV10": 65.6, "r²SCAN": 64.6, "PBEsol": 61.0, "LDA": 61.2, "HSE06": 63.6}], "agreement": {"margin": 2.0, "all methods": {"on_each_member's_sign": {"agree": 4, "disagree": 0}, "on_each_pair's_order": {"agree": 3, "disagree": 0, "too_close_to_tell": 3}}, "r²SCAN against r²SCAN+rVV10": {"on_each_member's_sign": {"agree": 4, "disagree": 0}, "on_each_pair's_order": {"agree": 3, "disagree": 0, "too_close_to_tell": 3}, "mean_difference": -1.73, "mean_absolute_difference_as_percent_of_the_mean_size": 2.5, "mean_absolute_difference_in_changes_between_members_as_percent_of_their_mean_size": 14.0}, "PBEsol against r²SCAN+rVV10": {"on_each_member's_sign": {"agree": 4, "disagree": 0}, "on_each_pair's_order": {"agree": 3, "disagree": 0, "too_close_to_tell": 3}, "mean_difference": -3.83, "mean_absolute_difference_as_percent_of_the_mean_size": 5.6, "mean_absolute_difference_in_changes_between_members_as_percent_of_their_mean_size": 12.7}, "LDA against r²SCAN+rVV10": {"on_each_member's_sign": {"agree": 4, "disagree": 0}, "on_each_pair's_order": {"agree": 3, "disagree": 0, "too_close_to_tell": 3}, "mean_difference": -2.62, "mean_absolute_difference_as_percent_of_the_mean_size": 3.8, "mean_absolute_difference_in_changes_between_members_as_percent_of_their_mean_size": 29.0}, "HSE06 against r²SCAN+rVV10": {"on_each_member's_sign": {"agree": 4, "disagree": 0}, "on_each_pair's_order": {"agree": 3, "disagree": 0, "too_close_to_tell": 3}, "mean_difference": -2.68, "mean_absolute_difference_as_percent_of_the_mean_size": 3.9, "mean_absolute_difference_in_changes_between_members_as_percent_of_their_mean_size": 15.3}}}, {"quantity": "the polarisation that reverses by the layered hexagonal structure, in μC/cm²", "methods_and_checks": ["DFT, from structures that the learned potential PET-MAD proposed. Each semilocal functional has its own relaxations, and any other method is a single point on those of r²SCAN+rVV10. The nearest checks against measurements follow, for r²SCAN+rVV10. The polarisation, against the remanent one of AlScN, AlBN, AlYN, AlGdN, GaScN and ZnMgO films: 7% off on 15 values (mark 10%); the changes are 37% off; 6 of 6 go the right way. This met our marks."], "members": [{"member": "n = 0 (Al36Sc12N48)", "r²SCAN+rVV10": 116.9, "r²SCAN": 117.3, "PBEsol": 115.6, "LDA": 116.6}, {"member": "n = 1 (Al35Sc12BeN47O)", "r²SCAN+rVV10": 115.8, "r²SCAN": 116.2, "PBEsol": 114.4, "LDA": 115.3}, {"member": "n = 2 (Al34Sc12Be2N46O2)", "r²SCAN+rVV10": 114.9, "r²SCAN": 115.3, "PBEsol": 113.4, "LDA": 114.2}, {"member": "n = 4 (Al32Sc12Be4N44O4)", "r²SCAN+rVV10": 114.2, "r²SCAN": 114.7, "PBEsol": 112.7, "LDA": 113.4}], "agreement": {"margin": 0.3, "all methods": {"on_each_member's_sign": {"agree": 4, "disagree": 0}, "on_each_pair's_order": {"agree": 6, "disagree": 0}}, "r²SCAN against r²SCAN+rVV10": {"on_each_member's_sign": {"agree": 4, "disagree": 0}, "on_each_pair's_order": {"agree": 6, "disagree": 0}, "mean_difference": 0.425, "mean_absolute_difference_as_percent_of_the_mean_size": 0.4, "mean_absolute_difference_in_changes_between_members_as_percent_of_their_mean_size": 3.3}, "PBEsol against r²SCAN+rVV10": {"on_each_member's_sign": {"agree": 4, "disagree": 0}, "on_each_pair's_order": {"agree": 6, "disagree": 0}, "mean_difference": -1.43, "mean_absolute_difference_as_percent_of_the_mean_size": 1.2, "mean_absolute_difference_in_changes_between_members_as_percent_of_their_mean_size": 7.8}, "LDA against r²SCAN+rVV10": {"on_each_member's_sign": {"agree": 4, "disagree": 0}, "on_each_pair's_order": {"agree": 6, "disagree": 0}, "mean_difference": -0.575, "mean_absolute_difference_as_percent_of_the_mean_size": 0.5, "mean_absolute_difference_in_changes_between_members_as_percent_of_their_mean_size": 18.9}}}]}